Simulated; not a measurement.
{"formula": "ZnSeO3", "space_group": "Pbca", "property": "relaxed structure and ground state", "method": {"name": "MS2", "program": "VASP 6.6.1", "in_general": "The crystal is relaxed with density functional theory in VASP, a plane-wave PAW code, using MS2, a meta-GGA functional, with spin. DFT starts from a learned potential's guess (PET-MAD or PET-OMat) where that lies near the starting structure, and from the starting structure too where the guess goes far. A few collinear magnetic orders are tried wherever a moment survives, and the relaxation keeps the starting symmetry unless such an order lowers it. All this is at 0 K, for perfectly ordered crystals, without zero-point energy, spin–orbit coupling, a Hubbard U or long-range dispersion forces. VASP gives the energies, forces and stresses, and our own optimiser moves the atoms and the cell, with the stress corrected for the finite cutoff. In our tests, runs on one structure settled in states up to 0.17 eV per atom apart, and volumes were up to 8% too small."}, "values": {"volume_Å3_per_atom": 13.53, "density_g_per_cm3": 4.72, "formation_energy_eV_per_atom": -1.093, "band_gap_eV": 4.42, "least_direct_gap_eV": 4.45, "magnetic_order": "none"}, "structure": {"cell": {"a": 6.253, "b": 11.878, "c": 7.287}, "sites": [["Zn", "8c", 0.1347, 0.0958, 0.1093], ["Se", "8c", 0.11, 0.1423, 0.5424], ["O", "8c", 0.017, 0.5925, 0.1546], ["O", "8c", 0.1579, 0.5647, 0.5282], ["O", "8c", 0.2023, 0.2316, 0.9651]], "relaxed_in": "MS2", "starting_structure": "a measured one from the Crystallography Open Database", "before_relaxation": {"space_group": "Pbca", "cell": {"a": 6.225, "b": 11.976, "c": 7.188}, "sites": [["Zn", "8c", 0.1352, 0.0957, 0.1074], ["Se", "8c", 0.1118, 0.1425, 0.5445], ["O", "8c", 0.0154, 0.5932, 0.1518], ["O", "8c", 0.1602, 0.5655, 0.5311], ["O", "8c", 0.202, 0.234, 0.9657]]}}, "measured": ["Measured at an unlisted temperature: a = 6.225 Å, b = 11.976 Å and c = 7.188 Å (Bensch and Günter, Zeitschrift für Kristallographie 174, 291, 1986; COD 9017370). The relaxed volume is 1.0% larger. In the measured cell, the relaxed fractional coordinates put every atom within 0.03 Å of its measured place."], "notes_on_the_results": {"notes": ["Relaxed ZnSeO₃: space group Pbca, 40 atoms in the primitive cell, 13.53 Å³ per atom, 4.72 g/cm³", "Neighbours: Zn has 5 O at 1.97 to 2.20 Å. Se has 3 O (1 at 1.70, 1 at 1.72 and 1 at 1.74 Å) [SeO₃ trigonal pyramid]. O1 has 1 Se at 1.74 Å and 2 Zn at 1.97 and 2.20 Å. O2 has 1 Se at 1.72 Å and 2 Zn at 2.00 and 2.12 Å. O3 has 1 Se at 1.70 Å and 1 Zn at 1.97 Å (Se–O–Zn 118°). The shortest Zn–Zn distance is 3.25 Å.", "Formation energy: −1.093 eV per atom, from hcp Zn (space group P6_3/mmc), trigonal Se (space group P3_121) and O₂ molecules.", "Magnetism: no moments survive from a start with parallel spins.", "Band gap (MS2): 4.42 eV, indirect, from a point near k = (0.19, 0.06, 0.28) to a point near k = (0, 0, 0.24). At their nearest, the two edges' k-points lie 0.20 Å⁻¹ apart. The least direct gap is 4.45 eV, at a point near k = (0, 0, 0.26). Here k is in the reciprocal axes of the conventional cell."]}, "run_times": {"this_calculation": ["The learned potential PET-MAD, first guess at the structure, which DFT may not use (40 atoms): 11 s on 4 vCPUs (Intel Xeon).", "VASP, MS2 single point, 2 runs (40 atoms): 7.1 min (36 k-points) and 7.9 min (12 k-points, spin-polarised, light settings) on 16 vCPUs.", "The learned potential PET-OMat, finite-difference Hessian to precondition DFT's relaxation (40 atoms): 17 s on 4 vCPUs (Intel Xeon).", "VASP, MS2 relaxation (40 atoms, 12 k-points, 4 steps): 15 min on 16 vCPUs (Intel Xeon).", "VASP, MS2 single point with band energies (40 atoms, 18 k-points, bands at 94 k-points): 72 min on 16 vCPUs (AMD EPYC).", "Together these used 27 vCPU-hours."]}}